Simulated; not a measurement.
{"formula": "BaReO4", "space_group": "I4_1/a", "property": "effective masses", "method": {"name": "r²SCAN without spin–orbit coupling or phonons, as the bare bands' conductivity masses, averaged over each edge's carriers at 300 K", "program": "The DFT code and BoltzTraP2 26.3.1"}, "notes": ["A carrier's mass is the harmonic mean over directions.", "The distance to the next band is the least at one k-point, among the states within 0.1 eV of the edge.", "The masses are averaged over magnetic domains.", "Spin–orbit coupling on its heavy atoms can change the masses markedly.", "The moments are held in their order, which a real crystal may have lost at 300 K. Another order, even of nearly the same energy, can halve or double a heavy mass.", "The remaining notes are on the crystal's structure and ground state.", "The magnetic orders were compared without spin–orbit coupling, which is strong on Re, and can change which is lowest.", "r²SCAN can choose the wrong magnetic order, or give one to a crystal that really has none."], "caution": "Some of these results are doubtful; see the notes after them.", "values": {"electron_mass_mₑ": 4.3, "electron_masses_by_direction_mₑ": {"in the ab plane": 3.1, "along c": 19}, "electron_density_of_states_mass_mₑ": 5.3, "effective_density_of_conduction_states_at_300_K_per_cm3": 3.1e+20, "distance_to_the_next_conduction_band_of_its_spin_eV": 0.02, "hole_mass_mₑ": 16, "hole_masses_by_direction_mₑ": {"in the ab plane": 21, "along c": 10}, "hole_density_of_states_mass_mₑ": 13, "effective_density_of_valence_states_at_300_K_per_cm3": 1.2e+21, "distance_to_the_next_valence_band_of_its_spin_eV": 0.0}, "structure": {"origin_choice": 2, "cell": {"a": 5.698, "c": 12.553}, "sites": [["Ba", "4a", 0, 0.25, 0.125], ["Re", "4b", 0, 0.25, 0.625], ["O", "16f", 0.1198, 0.0031, 0.693]], "relaxed_in": "r²SCAN", "starting_structure": "a calculated one, made by putting other elements into a structure from the Materials Project or the Crystallography Open Database and relaxing it with the learned potential PET-OMat"}, "ground_state": {"method": "r²SCAN", "program": "dft", "energy_above_hull_meV_per_atom": 21, "magnetic_order": "antiferromagnetic"}, "notes_on_the_results": {"notes": ["The gap of these bands, 0.83 eV, is well under HSE06's, 1.96, so their edges may be other states than the real ones, or have other shapes.", "The magnetic cell is twice as large as the crystal's primitive cell. That folds the bands, so the next band can be the same one, brought from another wavevector.", "The remaining notes are on the crystal's structure and ground state.", "Without a U, the gap in r²SCAN of a compound with moments on an open d shell can be several times too narrow."], "on_the_method": {"known_error": "We have no test on magnets or on bands as narrow as its electrons' and holes', whose masses depend strongly on the functional, and whose real carriers often hop as small polarons."}}, "run_times": {"this_property": ["r²SCAN single point with band energies, 6 runs (24 atoms, 128 k-points, spin-polarised): from 31 s (bands at 2 k-points) to 1.9 min (bands at 289 k-points) on 16 vCPUs (Intel Xeon), summing to 7.8 min.", "BoltzTraP2, band interpolation and Boltzmann transport (24 atoms, 12 bands, 387 irreducible k-points): 5 s on 4 vCPUs (AMD EPYC).", "Together these used 2.1 vCPU-hours."]}}